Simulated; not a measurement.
{"property": "capture of carriers at a defect's level", "host": "germanium", "formula": "Ge", "space_group": "Fd-3m", "defect": "Al on a site of Ge next to S on a site of Ge", "symbol": "Al_Ge–S_Ge", "level": "(0/-1)", "series": ["Capture at the levels of Al_Ge–S_Ge in germanium", "Capture at the (0/-1) level of Al_Ge in germanium, alone and with a neighbouring defect", "Capture at the (0/-1) level of S_Ge in germanium, alone and with a neighbouring defect"], "method": "Every value is calculated by DFT, and not measured, in our plane-wave PAW DFT code. Each is under its method's name: the screened hybrid HSE06; DD-r²SCAN, which is r²SCAN with a share of 1/ε∞ = 0.065 of unscreened exact exchange; the middle-range hybrid HISS; or plain r²SCAN, whose gap is too narrow. The cell has 216 sites, on the measured lattice (at 298 K, doi:10.1107/S0021889875010965), with a shifted 2×2×2 k-mesh and smooth cutoffs centred on 360 eV (HSE06 and HISS) and 390 eV (DD-r²SCAN and r²SCAN). The defect's runs and the band edges take large frozen cores for Ge. Each charge's start came from a search of many sites, shapes and spins in r²SCAN and HSE06, on an earlier build. HSE06 relaxed those starts. To find two states that a downhill path joins, one charge's structure is then given the other charge and relaxed. Each method relaxed both states at those spins, and followed each along the line through the minima, with closed shells kept unpolarised. Lower electronic states were searched for at both minima's structures, and not at the other points. The points take a looser SCF tolerance than the default, which moved a test's energy by under 0.2 meV. Where the carrier leaves its orbital on the defect, the difference of the two curves is extended as a straight line. Levels have Kumagai and Oba's correction (Phys. Rev. B 89, 195205), and count from that method's own band edges. Cross-sections follow Alkauskas, Yan and Van de Walle (Phys. Rev. B 90, 075202), on each method's anharmonic curves. All take HSE06's electron–phonon coupling with the bands within 26 meV of the edge, uncorrected for the cell's charge, and a point charge's Sommerfeld factor at HSE06's harmonic mean mass. That analysis is by our own code. There is no spin–orbit coupling, dispersion term, vibrational entropy or narrowing of the gap by vibrations.", "lab_check": {"result": "This kind missed most of the marks that were set before it was compared with measurements. Only its levels passed. The figures are HSE06's, mostly for Si, Ge and GaN, and no gate oxide or silicon nitride was checked.", "levels": "Passed in HSE06 and DD-r²SCAN, and missed in the other two. 55 of 57 were found, and missed by 0.13 eV on average (10% of the gap), and by up to 0.67. DD-r²SCAN's missed by 0.13, HISS's by 0.18 and r²SCAN's by 0.28. Differences within a host missed by 0.14 eV, which is 90% of their mean size, though those over 0.2 eV had the right sign in 93% of pairs. The only three in oxides (Ga₂O₃ and ZnO) were all about 0.4 eV too shallow (34 to 71% of their depth). HSE06's gaps of GaN and AlN are 8% too narrow, and the other hybrids' 5 to 16% too wide. Oxides' gaps may be further off.", "relaxation_energies": "Missed. 20 were too large by 0.17 eV on average (53% of the measured mean), as an offset and not a factor, and the other hybrids' were larger still. In GaN about 0.07 eV of that comes from how the measured ones are defined. Changes within a host were good to 28%, and those over 0.1 eV had the right sign in 96% of pairs. Ten phonon energies were 37% too low, largely as they leave out the ions beyond the cell.", "light": "Missed. All 16 energies were too low, by 0.45 eV on average (17%; DD-r²SCAN's missed by 12% and HISS's by 11%) and by up to 1.3 in ZnO, though changes over 0.2 eV within a host all had the right sign. Ten widths in GaN were within 11% on average, but their order was unreliable.", "cross_sections": "Missed badly. 30 of 44 got a value. The 16 that release under three times their relaxation energy were off by a median factor of 10, and by up to 10⁵. The other 14 were off by a median factor of about 6,000, and by up to 10¹⁰ or more, nearly all too low, as were all 7 at attractive centres.", "barriers": "Missed. The cross-sections' own had a value for only 11, which missed by 0.02 eV on average, or as much as their size. Of the 16 classical barriers on the curves, 8 were under 0.1 eV, and the rest were 0.12 to 2.3 eV. So a high barrier or a small cross-section here doesn't show that the real capture is slow."}, "known_error": "A random sample, of 69 levels of 25 defects, was repeated in HSE06 in a cell about twice as large, at one k-point. In gaps over 2 eV the levels moved by 0.3% of the gap on average, the relaxation energies by 1.5% of their mean and the barriers by 5% of theirs. In narrower gaps those were 1.3%, 7% and 27%, the last mostly in a few cases. Cross-sections typically moved under twofold, but at worst by over 10⁵ (in Ge). By the later, fuller set of those repeats, about one in nine distances between the minima, and one in seven Huang–Rhys factors, moved by 10% or more. Searching 26 crossings in all coordinates changed their barriers by about 20% of their mean, and lowered 5 by over 0.1 eV. In a small cell, VASP's HSE06 repeated 172 sums of the two relaxation energies to 0.3% of their mean in the wider gaps, and to 0.5% in the narrower. In one more it ended in another electronic state, and was 55% higher. A barrier that rests on an extended curve is rough. Searching 61 defects again, with three times the random moves, found a lower state at 7 of their 183 stable charges (4%).", "definitions": "Q is the mass-weighted distance along the straight line from the higher charge's minimum (x = 0) to the lower's (x = 1). A charge's relaxation energy is its energy at the other's structure above its own minimum. Its phonon energy is from the cell's curvature along Q about that minimum, and its Huang–Rhys factor counts the phonons in its relaxation. A barrier on the curves is the least classical energy at which the two states meet, with the carrier at its band's edge. Tunnelling or a crossing off the line can make a real activation energy far lower, and a repulsive centre's field adds to it. Marcus's is (released − λ)²/4λ, for the mean relaxation energy λ, where the two are within twofold. A capture is inverted if it releases more than the final charge's relaxation energy. Light's energies are vertical ones, between the level and that band's edge. They're given where they lie in the gap and both charges keep the carrier on the defect, and don't show that it glows. A width is at half height, for a Gaussian. It takes one vibration along the line for all those in the cell, and so is narrower than they would give wherever soft and stiff ones both take part. A cross-section is for direct capture by many phonons alone, into one final structure, and is the coefficient over √(3kT/m), with the density-of-states mass. It leaves out capture through excited or hydrogen-like states, other vibrations, Auger capture and light, so a real one can be far larger. The carrier is taken to be in its band, though many oxides trap holes by themselves. A host's atom between the sites, with an empty site beside it, has sometimes just swung aside by about 1 Å, with its bonds whole. A small v is a vacancy.", "notes_with_values_in_HSE06_unless_they_name_another_method": ["Some of these results are doubtful; see the notes after them."], "band_gap_eV": {"HSE06": 0.79, "DD-r²SCAN": 0.7, "HISS": 1.06, "r²SCAN": 0.45}, "level_above_valence_band_eV": {"HSE06": 0.61, "DD-r²SCAN": 0.6, "HISS": 0.86, "r²SCAN": 0.49}, "distance_between_the_minima_u½Å": {"HSE06": 6.73, "DD-r²SCAN": 6.26, "HISS": 5.81, "r²SCAN": 7.84}, "longest_move_of_an_atom_Å": {"HSE06": 0.82, "DD-r²SCAN": 0.76, "HISS": 0.67, "r²SCAN": 1.05}, "states": [{"charge": 0, "net_spin_μB": 1, "structure_in_HSE06": "One S lies on a 4-fold site of Ge, with 1 Al at 2.38 Å and 3 Ge at 2.40 to 2.85 Å. One Al lies on a 4-fold site of Ge, with 1 S at 2.38 Å and 3 Ge at 2.44 to 2.47 Å. Those two atoms are 2.38 Å apart.", "relaxation_is_a_rough_one_from_an_extended_curve_in": "HSE06, DD-r²SCAN and r²SCAN", "relaxation_energy_eV": {"HSE06": 0.64, "DD-r²SCAN": 0.58, "HISS": 0.63, "r²SCAN": 0.56}, "phonon_energy_meV": {"HSE06": 12, "DD-r²SCAN": 12, "HISS": 14, "r²SCAN": 15}, "Huang_Rhys_factor": {"HSE06": 54.0, "DD-r²SCAN": 49.0, "HISS": 46.0, "r²SCAN": 37.0}}, {"charge": -1, "net_spin_μB": 0, "structure_in_HSE06": "One S lies between the sites, with 1 Al at 2.34 Å and 2 Ge at 2.35 Å. One Al lies on a 4-fold site of Ge, with 1 S at 2.34 Å and 3 Ge at 2.45 to 2.46 Å. A 4-fold site of Ge is empty, 1.07 Å from the S and 2.35 Å from the Al. Those two atoms are 2.34 Å apart.", "relaxation_is_a_rough_one_from_an_extended_curve_in": "r²SCAN", "relaxation_energy_eV": {"HSE06": 0.26, "DD-r²SCAN": 0.19, "HISS": 0.32, "r²SCAN": 0.0}, "phonon_energy_meV": {"HSE06": 13, "DD-r²SCAN": 13, "HISS": 13, "r²SCAN": 13}, "Huang_Rhys_factor": {"HSE06": 19.0, "DD-r²SCAN": 15.0, "HISS": 24.0, "r²SCAN": 0.12}}], "electron_capture": {"reaction": "Al_Ge–S_Ge(0) + e⁻ → Al_Ge–S_Ge(-1)", "centre": "neutral", "energy_released_eV": {"HSE06": 0.18, "DD-r²SCAN": 0.1, "HISS": 0.21, "r²SCAN": -0.05}, "barrier_on_the_curves_eV": {"HSE06": 0.06, "DD-r²SCAN": 0.07, "HISS": 0.04, "r²SCAN": 0.18}, "Marcus's_barrier_eV": {"HISS": 0.04}, "absorbed_light_that_frees_the_carrier_eV": {"HISS": 0.84}, "no_cross_section": "No usable electron–phonon coupling was obtained."}, "hole_capture": {"reaction": "Al_Ge–S_Ge(-1) + h⁺ → Al_Ge–S_Ge(0)", "centre": "attractive", "energy_released_eV": {"HSE06": 0.61, "DD-r²SCAN": 0.6, "HISS": 0.86, "r²SCAN": 0.49}, "barrier_rests_on_an_extended_curve_in": "HSE06, DD-r²SCAN, HISS and r²SCAN", "barrier_on_the_curves_eV": {"HSE06": 0.0, "DD-r²SCAN": 0.0, "HISS": 0.03, "r²SCAN": 0.0}, "Marcus's_barrier_eV": {"HISS": 0.07}, "emitted_light_eV": {"HISS": 0.22}, "no_cross_section": "No usable electron–phonon coupling was obtained."}, "agreement_between_methods": {"the_level_lies": {"in the gap's upper half": "HSE06, DD-r²SCAN and HISS", "outside the gap": "r²SCAN"}, "the_lower_barrier_on_the_curves_is": {"the hole's": "HSE06, DD-r²SCAN and r²SCAN", "neither, within 0.05 eV or both too high": "HISS"}, "the_electron's_capture_is": {"not inverted": "HSE06, DD-r²SCAN, HISS and r²SCAN"}, "the_hole's_capture_is": {"not inverted": "HSE06 and r²SCAN", "inverted": "DD-r²SCAN and HISS"}, "range_of_λ_among_the_hybrids_as_percent_of_its_mean": 21}, "atoms_in_HSE06": {"orbital_that_takes_the_carrier": "By Löwdin's projections at x = 0.43 and one k-point, which can make like atoms differ, it has 40% on Ge6 (mostly p) and 8% on S1 (mostly p), and 20% on the half of the atoms that is furthest from the defect.", "bonds_and_near_distances_that_change_most_Å_from_0_to_-1": ["Ge6–Ge7 2.433 → 2.480", "Ge2–S1 2.395 → 2.349", "Ge1–S1 2.395 → 2.349", "S1–Al1 2.378 → 2.335", "Ge9–Ge6 2.428 → 2.466", "Ge8–Ge6 2.428 → 2.467"], "columns": "atom | place at x = 0, in Å from the defect's middle | move to x = 1, in Å | moments at x = 0 and 1, in μB", "nearest_atoms": ["S1 | -0.64 -0.77 0.64 | 0.47 -0.47 -0.47 | 0.10 0.00", "Al1 | 0.64 0.77 -0.64 | -0.01 0.03 0.01 | 0.01 0.00", "Ge1 | 0.75 -2.04 2.13 | 0.02 -0.03 0.03 | 0.02 0.00", "Ge2 | -2.13 -2.04 -0.75 | -0.03 -0.03 -0.02 | 0.02 0.00", "Ge3 | 2.09 -0.55 -2.09 | 0.02 0.05 -0.02 | 0.00 0.00", "Ge4 | 2.04 2.25 0.76 | -0.02 0.01 0.03 | 0.00 0.00", "Ge5 | -0.76 2.25 -2.04 | -0.03 0.01 0.02 | 0.00 0.00", "Ge6 | -2.22 1.00 2.22 | 0.27 -0.24 -0.27 | 0.36 0.00", "Ge7 | -3.58 -0.50 3.58 | 0.08 0.10 -0.08 | 0.04 0.00", "Ge8 | -3.59 2.35 0.74 | 0.06 -0.06 0.10 | 0.04 0.00", "Ge9 | -0.74 2.35 3.59 | -0.10 -0.06 -0.06 | 0.04 0.00"]}, "curves_in_HSE06": {"columns": "x | Q in u½Å | the cell's energy in eV above its own minimum, of Al_Ge–S_Ge(0) | of Al_Ge–S_Ge(-1). Brackets mark a point that the curve leaves out, as one charge's electrons are changing their state there or before it, and a dash one that wasn't obtained.", "points": ["-1.47 | -9.89 | 2.180 | –", "-1.10 | -7.42 | 1.149 | (1.252)", "-0.74 | -4.95 | 0.452 | (0.644)", "-0.37 | -2.47 | 0.095 | (0.320)", "0.00 | 0.00 | 0.000 | 0.263", "0.14 | 0.96 | 0.017 | 0.260", "0.29 | 1.92 | 0.067 | 0.228", "0.43 | 2.88 | 0.146 | 0.175", "0.57 | 3.84 | 0.248 | 0.115", "0.71 | 4.81 | 0.367 | 0.060", "0.86 | 5.77 | 0.494 | 0.017", "1.00 | 6.73 | (0.615) | 0.000", "1.37 | 9.20 | (0.857) | 0.178", "1.65 | 11.07 | – | 0.651", "1.90 | 12.81 | – | 1.410", "2.19 | 14.71 | – | 2.577"]}, "host_crystal": {"primitive_cell_Å": ["0.0000 2.8289 -2.8289", "-2.8285 -2.8288 0.0000", "0.0000 2.8289 2.8289"], "supercell_matrix": [[3, 6, 3], [3, 0, 3], [3, 0, -3]], "nearest_image_Å": 17, "means_over_directions_in_HSE06": {"optical_permittivity": 15.36, "static_permittivity": 15.4}, "masses_of_one_band_and_valley_in_HSE06": {"electron": {"density_of_states": 0.21, "harmonic_mean": 0.12}, "hole": {"density_of_states": 0.39, "harmonic_mean": 0.077}}}, "notes_on_the_results": {"notes_with_values_in_HSE06_unless_they_name_another_method": ["In Al_Ge–S_Ge(-1), S has left its site.", "In HSE06, DD-r²SCAN and HISS an atom moves by over 0.6 Å, so one straight vibration describes the change only roughly.", "In r²SCAN an atom ended over 0.25 Å from its start, so the values are for another structure than HSE06's.", "In r²SCAN the level lies outside the gap, so one of the two charges would give up its carrier to a band.", "In r²SCAN part of the carrier's orbital lies far from the defect's middle, so its values may depend on the cell's size.", "In r²SCAN a curve has a hump between the minima, so the straight line is a poor path, and its barriers, phonon energies and cross-sections may be far off."]}, "run_times": ["HSE06 relaxation and search for lower electronic states in our DFT code, 3 runs (216 atoms): 40 to 63 s each on one H100.", "HSE06 in our DFT code: both charges' relaxations, the points of both curves, and the searches for lower electronic states (216 atoms): 468 s on one H100.", "HSE06 relaxation of the perfect supercell, and band edges in the primitive cell, in our DFT code (216 atoms): 15 s on one H100.", "DD-r²SCAN in our DFT code: both charges' relaxations, the points of both curves, and the searches for lower electronic states (216 atoms): 597 s on one H100.", "DD-r²SCAN relaxation of the perfect supercell, and band edges in the primitive cell, in our DFT code (216 atoms): 21 s on one H200.", "HISS in our DFT code: both charges' relaxations, the points of both curves, and the searches for lower electronic states (216 atoms): 533 s on one H100.", "HISS relaxation of the perfect supercell, and band edges in the primitive cell, in our DFT code (216 atoms): 36 s on one H200.", "r²SCAN in our DFT code: both charges' relaxations, the points of both curves, and the searches for lower electronic states (216 atoms): 6,098 s on 32 vCPUs (Intel Xeon 6975P-C).", "r²SCAN relaxation of the perfect supercell, and band edges in the primitive cell, in our DFT code (216 atoms): 46 s on 32 vCPUs (AMD EPYC)."]}